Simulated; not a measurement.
{"material": "In₀.₁₈₇₅Al₀.₅Ga₀.₃₁₂₅P₀.₃₁₂₅Sb₀.₆₈₇₅/Hg₀.₅Cd₀.₅S on InP(110)", "family": "junctions between semiconductors of different families", "design": {"substrate": "InP", "face": "110", "first": "In0.1875Al0.5Ga0.3125P0.3125Sb0.6875", "second": "Hg0.5Cd0.5S"}, "junction": "In₀.₁₈₇₅Al₀.₅Ga₀.₃₁₂₅P₀.₃₁₂₅Sb₀.₆₈₇₅/Hg₀.₅Cd₀.₅S on InP(110)", "substrate": "InP", "face": "110", "method": "VASP. Each layer is strained to the substrate's lattice and relaxed in r²SCAN+rVV10. Its band edges are HSE06's, plus the shift that spin–orbit coupling gives the valence edge in r²SCAN. A superlattice of the two, relaxed in r²SCAN, lines them up. An alloy's conduction edge is the centre of its lowest unfolded valley. Its valence edge comes from the centre of its cell's three top levels, split again by the standard three-band formula, with its parents' calculated splitting under this strain and the cell's own strength of spin–orbit coupling.", "check_against_measurements": {"summary": "Against 14 measured junctions between families, the barrier for holes missed by 0.38 eV on average and by up to 0.75. Ten have germanium or its tin alloy as one side, six of them from one laboratory, and all ten steps came out too large in size. Only two join a III–V to a II–VI, and both came out about 0.2 eV too small. The other two, with silicon and copper chloride, came out 0.6 eV too small, and silicon-rich layers were left out of these rules after that was seen. Ten were measured on (001), where the offset depends on the interface's make-up, and all were calculated on (110). Barriers for electrons missed by 0.34 on average, their changes were no better than predicting none, and the gaps weren't scored.", "properties": {"barrier for holes": {"bar": "missed, with values 0.38 eV off on average against a bar of 0.34, though its error in a change is 0.17 where predicting no change has 0.49", "least_change_taken_as_resolved": "0.65 eV"}}, "failed": {"barrier for electrons": "an error in a change of 0.34 eV, against a bar of 0.17 and 0.33 for predicting no change"}}, "limits": "The atoms are at rest and the interfaces abrupt. Each layer is taken as coherent and uniform, whether or not it could be grown so. This method's gaps are mostly too small, by up to about 0.3 eV in cubic III–V compounds, 0.5 in cubic II–VI ones and 0.9 in ZnO, so it can close a narrow gap that is really open. Real interfaces between families mix and dope each other, which is left out. Against the centre of the top levels in cells of 256 atoms, in r²SCAN without spin–orbit coupling, an alloy's valence edge was mostly within 0.04 eV, but up to 0.12 too low in alloys of very unlike anions, whose highest, partly localised level lay up to 0.18 above it. The small cell also mixes the valleys, so the conduction edge can lie 0.3 eV above the cell's lowest level, and is then uncertain by about 0.1.", "definition": "A barrier is the step in energy that a carrier meets in passing from the first layer into the second, as the mean of the superlattice's two interfaces. For electrons it is the second layer's conduction edge less the first's, and for holes the first layer's valence edge less the second's.", "barriers_eV": {"HSE06": {"electrons": -1.258, "holes": 1.181}, "HSE06 with spin–orbit coupling": {"electrons": -1.258, "holes": 1.296}}, "alignment_as_calculated": "of type III (a broken gap), with electrons in the second layer and holes in the first, whose edges overlap by 0.14 eV (within the method's error of touching)", "first_layer": {"material": "In0.1875Al0.5Ga0.3125P0.3125Sb0.6875", "cell": "one special quasirandom structure of 32 atoms", "unstrained_a_by_Vegards_law_A": 6.002, "mean_strain_in_plane_percent": -1.95, "strain_along_growth_axis_percent": 1.4, "mean_tensile_stress_in_plane_GPa": -2.3, "mean_bond_lengths_A": {"Al–P": 2.423, "Al–Sb": 2.62, "Ga–P": 2.414, "Ga–Sb": 2.624, "In–P": 2.543, "In–Sb": 2.754}, "band_gap_eV": {"HSE06": 1.272, "HSE06 with spin–orbit coupling": 1.123}, "HSE06_valleys_above_conduction_edge_eV": {"Δ": [0.28, 0.27, 0.0], "X": [0.27, 0.27, 0.0], "L": [0.47, 0.46, 0.11, 0.1], "Γ": [0.32]}, "splitting_of_top_two_valence_bands_from_its_parents_under_this_strain_eV": 0.144, "small_cells_own_highest_level_above_the_valence_edge_eV": 0.032, "structure_before_relaxing": {"cell_A": [[8.323, 0.0, 0.0], [0.0, 11.77, 0.0], [0.0, 0.0, 8.589]], "symbols": ["In", "P", "Al", "Sb", "Al", "Sb", "Al", "Sb", "In", "Sb", "Ga", "P", "In", "P", "Al", "P", "Al", "Sb", "Ga", "Sb", "Al", "Sb", "Al", "Sb", "Ga", "Sb", "Ga", "Sb", "Al", "Sb", "Ga", "P"], "positions_A": [[0.0, 0.0, 1.074], [0.0, 1.471, 3.221], [2.081, 2.942, 3.221], [2.081, 4.414, 1.074], [0.0, 0.0, 5.368], [0.0, 1.471, 7.515], [2.081, 2.942, 7.515], [2.081, 4.414, 5.368], [0.0, 5.885, 1.074], [0.0, 7.356, 3.221], [2.081, 8.828, 3.221], [2.081, 10.299, 1.074], [0.0, 5.885, 5.368], [0.0, 7.356, 7.515], [2.081, 8.828, 7.515], [2.081, 10.299, 5.368], [4.161, 0.0, 1.074], [4.161, 1.471, 3.221], [6.242, 2.942, 3.221], [6.242, 4.414, 1.074], [4.161, 0.0, 5.368], [4.161, 1.471, 7.515], [6.242, 2.942, 7.515], [6.242, 4.414, 5.368], [4.161, 5.885, 1.074], [4.161, 7.356, 3.221], [6.242, 8.828, 3.221], [6.242, 10.299, 1.074], [4.161, 5.885, 5.368], [4.161, 7.356, 7.515], [6.242, 8.828, 7.515], [6.242, 10.299, 5.368]]}, "structure_after_relaxing": {"cell_A": [[8.323, 0.0, 0.0], [0.0, 11.77, 0.0], [0.0, 0.0, 8.607]], "symbols": ["In", "P", "Al", "Sb", "Al", "Sb", "Al", "Sb", "In", "Sb", "Ga", "P", "In", "P", "Al", "P", "Al", "Sb", "Ga", "Sb", "Al", "Sb", "Al", "Sb", "Ga", "Sb", "Ga", "Sb", "Al", "Sb", "Ga", "P"], "positions_A": [[0.118, 0.011, 1.218], [0.014, 1.392, 3.367], [1.929, 2.792, 3.268], [2.099, 4.347, 1.1], [0.014, -0.129, 5.246], [0.019, 1.381, 7.422], [2.114, 2.902, 7.518], [2.118, 4.336, 5.369], [-0.002, 6.137, 0.9], [0.017, 7.59, 3.241], [2.117, 9.071, 3.233], [2.112, 10.209, 1.073], [0.031, 6.082, 5.529], [0.032, 7.683, 7.485], [1.988, 9.032, 7.498], [2.058, 10.306, 5.354], [3.986, -0.157, 1.07], [4.146, 1.32, 3.246], [6.378, 2.772, 3.253], [6.236, 4.327, 1.1], [4.155, -0.26, 5.372], [4.133, 1.274, 7.502], [6.203, 2.853, 7.534], [6.224, 4.334, 5.374], [4.176, 5.929, 1.102], [4.142, 7.434, 3.256], [6.204, 8.991, 3.39], [6.179, 10.23, 1.074], [4.154, 5.902, 5.366], [4.157, 7.434, 7.51], [6.349, 8.93, 7.369], [6.27, 10.323, 5.371]]}}, "second_layer": {"material": "Hg0.5Cd0.5S", "cell": "one special quasirandom structure of 32 atoms", "unstrained_a_by_Vegards_law_A": 5.886, "mean_strain_in_plane_percent": -0.02, "strain_along_growth_axis_percent": -0.0, "mean_tensile_stress_in_plane_GPa": -0.0, "mean_bond_lengths_A": {"Cd–S": 2.538, "Hg–S": 2.559}, "band_gap_eV": {"HSE06": 1.194, "HSE06 with spin–orbit coupling": 1.161}, "HSE06_valleys_above_conduction_edge_eV": {"Γ": [0.0], "L": [1.95, 1.95, 1.95, 1.95], "X": [3.09, 3.08, 3.1], "Δ": [3.13, 3.14, 3.13]}, "splitting_of_top_two_valence_bands_from_its_parents_under_this_strain_eV": 0.001, "small_cells_own_highest_level_above_the_valence_edge_eV": 0.006, "structure_before_relaxing": {"cell_A": [[8.323, 0.0, 0.0], [0.0, 11.77, 0.0], [0.0, 0.0, 8.325]], "symbols": ["Hg", "S", "Hg", "S", "Cd", "S", "Hg", "S", "Hg", "S", "Hg", "S", "Hg", "S", "Cd", "S", "Cd", "S", "Hg", "S", "Cd", "S", "Cd", "S", "Hg", "S", "Cd", "S", "Cd", "S", "Cd", "S"], "positions_A": [[0.0, 0.0, 1.041], [0.0, 1.471, 3.122], [2.081, 2.942, 3.122], [2.081, 4.414, 1.041], [0.0, 0.0, 5.203], [0.0, 1.471, 7.284], [2.081, 2.942, 7.284], [2.081, 4.414, 5.203], [0.0, 5.885, 1.041], [0.0, 7.356, 3.122], [2.081, 8.828, 3.122], [2.081, 10.299, 1.041], [0.0, 5.885, 5.203], [0.0, 7.356, 7.284], [2.081, 8.828, 7.284], [2.081, 10.299, 5.203], [4.161, 0.0, 1.041], [4.161, 1.471, 3.122], [6.242, 2.942, 3.122], [6.242, 4.414, 1.041], [4.161, 0.0, 5.203], [4.161, 1.471, 7.284], [6.242, 2.942, 7.284], [6.242, 4.414, 5.203], [4.161, 5.885, 1.041], [4.161, 7.356, 3.122], [6.242, 8.828, 3.122], [6.242, 10.299, 1.041], [4.161, 5.885, 5.203], [4.161, 7.356, 7.284], [6.242, 8.828, 7.284], [6.242, 10.299, 5.203]]}, "structure_after_relaxing": {"cell_A": [[8.323, 0.0, 0.0], [0.0, 11.77, 0.0], [0.0, 0.0, 8.324]], "symbols": ["Hg", "S", "Hg", "S", "Cd", "S", "Hg", "S", "Hg", "S", "Hg", "S", "Hg", "S", "Cd", "S", "Cd", "S", "Hg", "S", "Cd", "S", "Cd", "S", "Hg", "S", "Cd", "S", "Cd", "S", "Cd", "S"], "positions_A": [[-0.007, -0.011, 1.032], [-0.001, 1.452, 3.132], [2.084, 2.934, 3.125], [2.081, 4.414, 1.04], [-0.004, -0.011, 5.205], [-0.014, 1.469, 7.267], [2.087, 2.933, 7.278], [2.09, 4.428, 5.201], [-0.003, 5.894, 1.038], [-0.011, 7.375, 3.122], [2.089, 8.838, 3.129], [2.096, 10.299, 1.026], [-0.007, 5.893, 5.207], [-0.002, 7.389, 7.285], [2.085, 8.829, 7.281], [2.082, 10.315, 5.223], [4.164, -0.002, 1.036], [4.16, 1.438, 3.123], [6.237, 2.934, 3.128], [6.243, 4.4, 1.031], [4.167, -0.007, 5.209], [4.181, 1.456, 7.284], [6.241, 2.938, 7.282], [6.226, 4.414, 5.218], [4.167, 5.895, 1.034], [4.178, 7.358, 3.135], [6.239, 8.839, 3.125], [6.222, 10.282, 1.039], [4.163, 5.89, 5.204], [4.161, 7.372, 7.264], [6.236, 8.834, 7.278], [6.242, 10.299, 5.202]]}}, "superlattice_before_relaxing": {"cell_A": [[8.323, 0.0, 0.0], [0.0, 11.77, 0.0], [0.0, 0.0, 33.862]], "symbols": ["In", "P", "Al", "Sb", "Al", "Sb", "Al", "Sb", "In", "Sb", "Ga", "P", "In", "P", "Al", "P", "Al", "Sb", "Ga", "Sb", "Al", "Sb", "Al", "Sb", "Ga", "Sb", "Ga", "Sb", "Al", "Sb", "Ga", "P", "In", "P", "Al", "Sb", "Al", "Sb", "Al", "Sb", "In", "Sb", "Ga", "P", "In", "P", "Al", "P", "Al", "Sb", "Ga", "Sb", "Al", "Sb", "Al", "Sb", "Ga", "Sb", "Ga", "Sb", "Al", "Sb", "Ga", "P", "Hg", "S", "Hg", "S", "Cd", "S", "Hg", "S", "Hg", "S", "Hg", "S", "Hg", "S", "Cd", "S", "Cd", "S", "Hg", "S", "Cd", "S", "Cd", "S", "Hg", "S", "Cd", "S", "Cd", "S", "Cd", "S", "Hg", "S", "Hg", "S", "Cd", "S", "Hg", "S", "Hg", "S", "Hg", "S", "Hg", "S", "Cd", "S", "Cd", "S", "Hg", "S", "Cd", "S", "Cd", "S", "Hg", "S", "Cd", "S", "Cd", "S", "Cd", "S"], "positions_A": [[0.118, 0.011, 1.218], [0.014, 1.392, 3.367], [1.929, 2.792, 3.268], [2.099, 4.347, 1.1], [0.014, 11.641, 5.246], [0.019, 1.381, 7.422], [2.114, 2.902, 7.518], [2.118, 4.336, 5.369], [8.321, 6.137, 0.9], [0.017, 7.59, 3.241], [2.117, 9.071, 3.233], [2.112, 10.209, 1.073], [0.031, 6.082, 5.529], [0.032, 7.683, 7.485], [1.988, 9.032, 7.498], [2.058, 10.306, 5.354], [3.986, 11.613, 1.07], [4.146, 1.32, 3.246], [6.378, 2.772, 3.253], [6.236, 4.327, 1.1], [4.155, 11.51, 5.372], [4.133, 1.274, 7.502], [6.203, 2.853, 7.534], [6.224, 4.334, 5.374], [4.176, 5.929, 1.102], [4.142, 7.434, 3.256], [6.204, 8.991, 3.39], [6.179, 10.23, 1.074], [4.154, 5.902, 5.366], [4.157, 7.434, 7.51], [6.349, 8.93, 7.369], [6.27, 10.323, 5.371], [0.118, 0.011, 9.825], [0.014, 1.392, 11.974], [1.929, 2.792, 11.875], [2.099, 4.347, 9.707], [0.014, 11.641, 13.853], [0.019, 1.381, 16.029], [2.114, 2.902, 16.125], [2.118, 4.336, 13.976], [8.321, 6.137, 9.507], [0.017, 7.59, 11.848], [2.117, 9.071, 11.84], [2.112, 10.209, 9.68], [0.031, 6.082, 14.136], [0.032, 7.683, 16.092], [1.988, 9.032, 16.105], [2.058, 10.306, 13.961], [3.986, 11.613, 9.677], [4.146, 1.32, 11.853], [6.378, 2.772, 11.86], [6.236, 4.327, 9.707], [4.155, 11.51, 13.979], [4.133, 1.274, 16.109], [6.203, 2.853, 16.141], [6.224, 4.334, 13.981], [4.176, 5.929, 9.709], [4.142, 7.434, 11.863], [6.204, 8.991, 11.997], [6.179, 10.23, 9.681], [4.154, 5.902, 13.973], [4.157, 7.434, 16.117], [6.349, 8.93, 15.976], [6.27, 10.323, 13.978], [8.315, 11.759, 18.246], [8.322, 1.452, 20.346], [2.084, 2.934, 20.339], [2.081, 4.414, 18.254], [8.319, 11.759, 22.419], [8.309, 1.469, 24.481], [2.087, 2.933, 24.492], [2.09, 4.428, 22.415], [8.319, 5.894, 18.251], [8.312, 7.375, 20.336], [2.089, 8.838, 20.343], [2.096, 10.299, 18.24], [8.316, 5.893, 22.421], [8.321, 7.389, 24.499], [2.085, 8.829, 24.495], [2.082, 10.315, 22.437], [4.164, 11.768, 18.25], [4.16, 1.438, 20.337], [6.237, 2.934, 20.342], [6.243, 4.4, 18.245], [4.167, 11.763, 22.423], [4.181, 1.456, 24.497], [6.241, 2.938, 24.495], [6.226, 4.414, 22.432], [4.167, 5.895, 18.248], [4.178, 7.358, 20.349], [6.239, 8.839, 20.339], [6.222, 10.282, 18.253], [4.163, 5.89, 22.418], [4.161, 7.372, 24.478], [6.236, 8.834, 24.492], [6.242, 10.299, 22.416], [8.315, 11.759, 26.57], [8.322, 1.452, 28.67], [2.084, 2.934, 28.663], [2.081, 4.414, 26.578], [8.319, 11.759, 30.743], [8.309, 1.469, 32.805], [2.087, 2.933, 32.816], [2.09, 4.428, 30.739], [8.319, 5.894, 26.575], [8.312, 7.375, 28.66], [2.089, 8.838, 28.667], [2.096, 10.299, 26.563], [8.316, 5.893, 30.745], [8.321, 7.389, 32.822], [2.085, 8.829, 32.819], [2.082, 10.315, 30.761], [4.164, 11.768, 26.574], [4.16, 1.438, 28.661], [6.237, 2.934, 28.666], [6.243, 4.4, 26.569], [4.167, 11.763, 30.746], [4.181, 1.456, 32.821], [6.241, 2.938, 32.819], [6.226, 4.414, 30.756], [4.167, 5.895, 26.572], [4.178, 7.358, 28.673], [6.239, 8.839, 28.663], [6.222, 10.282, 26.577], [4.163, 5.89, 30.742], [4.161, 7.372, 32.802], [6.236, 8.834, 32.816], [6.242, 10.299, 30.74]]}, "superlattice_after_relaxing": {"cell_A": [[8.323, 0.0, 0.0], [0.0, 11.77, 0.0], [0.0, 0.0, 33.862]], "symbols": ["In", "P", "Al", "Sb", "Al", "Sb", "Al", "Sb", "In", "Sb", "Ga", "P", "In", "P", "Al", "P", "Al", "Sb", "Ga", "Sb", "Al", "Sb", "Al", "Sb", "Ga", "Sb", "Ga", "Sb", "Al", "Sb", "Ga", "P", "In", "P", "Al", "Sb", "Al", "Sb", "Al", "Sb", "In", "Sb", "Ga", "P", "In", "P", "Al", "P", "Al", "Sb", "Ga", "Sb", "Al", "Sb", "Al", "Sb", "Ga", "Sb", "Ga", "Sb", "Al", "Sb", "Ga", "P", "Hg", "S", "Hg", "S", "Cd", "S", "Hg", "S", "Hg", "S", "Hg", "S", "Hg", "S", "Cd", "S", "Cd", "S", "Hg", "S", "Cd", "S", "Cd", "S", "Hg", "S", "Cd", "S", "Cd", "S", "Cd", "S", "Hg", "S", "Hg", "S", "Cd", "S", "Hg", "S", "Hg", "S", "Hg", "S", "Hg", "S", "Cd", "S", "Cd", "S", "Hg", "S", "Cd", "S", "Cd", "S", "Hg", "S", "Cd", "S", "Cd", "S", "Cd", "S"], "positions_A": [[0.099, 0.152, 1.171], [-0.005, 1.551, 3.349], [1.94, 2.903, 3.396], [2.124, 4.491, 1.294], [0.01, 11.832, 5.257], [0.02, 1.594, 7.422], [2.113, 3.115, 7.608], [2.113, 4.528, 5.44], [8.276, 6.131, 1.038], [0.022, 7.843, 3.212], [2.146, 9.32, 3.312], [2.179, 10.483, 1.221], [0.039, 6.307, 5.493], [0.038, 7.869, 7.488], [1.99, 9.222, 7.538], [2.057, 10.507, 5.425], [4.032, 11.887, 0.945], [4.164, 1.476, 3.23], [6.365, 2.948, 3.341], [6.203, 4.363, 1.128], [4.157, 11.701, 5.381], [4.135, 1.49, 7.504], [6.207, 3.066, 7.585], [6.235, 4.546, 5.425], [4.213, 6.02, 1.13], [4.154, 7.641, 3.222], [6.194, 9.236, 3.449], [6.147, 10.396, 1.113], [4.153, 6.089, 5.329], [4.152, 7.62, 7.48], [6.35, 9.109, 7.419], [6.271, 10.52, 5.443], [0.113, 0.208, 9.812], [0.019, 1.593, 11.958], [1.934, 2.994, 11.977], [2.099, 4.557, 9.802], [0.012, 11.881, 13.847], [0.005, 1.627, 16.009], [2.121, 3.097, 16.378], [2.112, 4.477, 14.143], [8.317, 6.329, 9.506], [0.019, 7.815, 11.832], [2.126, 9.293, 11.853], [2.119, 10.419, 9.694], [0.024, 6.232, 14.054], [0.006, 7.8, 16.036], [1.954, 9.148, 16.0], [2.052, 10.541, 13.962], [3.992, 11.82, 9.676], [4.14, 1.512, 11.863], [6.372, 2.951, 11.921], [6.237, 4.524, 9.769], [4.151, 11.779, 14.041], [4.171, 1.515, 16.202], [6.213, 3.117, 16.315], [6.22, 4.495, 14.056], [4.183, 6.13, 9.677], [4.14, 7.635, 11.824], [6.197, 9.202, 12.067], [6.175, 10.419, 9.728], [4.146, 6.033, 13.87], [4.155, 7.666, 15.91], [6.355, 9.099, 15.984], [6.271, 10.566, 14.038], [8.277, 11.724, 18.082], [8.322, 1.233, 20.339], [2.06, 2.733, 20.246], [2.03, 4.382, 18.227], [8.325, 11.532, 22.407], [8.311, 1.236, 24.478], [2.084, 2.713, 24.434], [2.092, 4.204, 22.361], [8.321, 6.144, 17.868], [8.309, 7.125, 20.281], [2.084, 8.548, 20.262], [2.05, 10.077, 18.095], [8.314, 5.662, 22.379], [8.324, 7.179, 24.45], [2.088, 8.631, 24.446], [2.092, 10.088, 22.349], [4.17, 11.527, 18.283], [4.161, 1.254, 20.345], [6.261, 2.739, 20.243], [6.304, 4.368, 18.195], [4.166, 11.56, 22.421], [4.181, 1.233, 24.504], [6.246, 2.719, 24.452], [6.223, 4.187, 22.379], [4.175, 5.994, 18.011], [4.19, 7.128, 20.349], [6.255, 8.589, 20.262], [6.259, 10.048, 18.139], [4.162, 5.668, 22.422], [4.159, 7.153, 24.483], [6.233, 8.624, 24.422], [6.238, 10.082, 22.332], [8.315, 11.538, 26.586], [8.313, 1.209, 28.701], [2.073, 2.691, 28.599], [2.081, 4.193, 26.536], [8.338, 11.494, 30.78], [8.365, 1.319, 32.78], [2.065, 2.994, 32.95], [2.102, 4.194, 30.674], [8.327, 5.696, 26.54], [8.306, 7.151, 28.644], [2.083, 8.615, 28.692], [2.093, 10.06, 26.563], [8.33, 5.626, 30.713], [8.394, 7.315, 32.704], [2.119, 8.852, 33.119], [2.093, 10.043, 30.832], [4.157, 11.545, 26.585], [4.168, 1.215, 28.676], [6.246, 2.735, 28.623], [6.245, 4.19, 26.531], [4.149, 11.502, 30.734], [4.085, 1.233, 32.83], [6.216, 2.699, 32.801], [6.208, 4.198, 30.736], [4.16, 5.696, 26.606], [4.181, 7.138, 28.723], [6.241, 8.625, 28.619], [6.218, 10.056, 26.528], [4.141, 5.683, 30.814], [4.114, 7.156, 32.944], [6.224, 8.658, 32.848], [6.235, 10.065, 30.712]]}, "run_times": ["r²SCAN+rVV10 relaxation of a strained layer in VASP, 2 runs (32 atoms): 1,213 to 1,925 s each on 16 vCPUs (AMD EPYC).", "r²SCAN and HSE06 levels of a strained layer in VASP, 2 runs (32 atoms): 1,535 to 1,910 s each on 16 vCPUs (AMD EPYC, Intel Xeon).", "r²SCAN levels of a strained layer, without and with spin–orbit coupling, in VASP, 2 runs (32 atoms): 540 to 792 s each on 16 vCPUs (AMD EPYC, Intel Xeon).", "r²SCAN relaxation of the superlattice in VASP (128 atoms): 3,318 s on 60 vCPUs (Intel Xeon)."]}